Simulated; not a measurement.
{"formula": "YCo2Ge2", "space_group": "I4/mmm", "property": "phonon-limited electrical resistivity", "method": {"name": "An attempt at harmonic phonons and their coupling to the electrons by linear response in r²SCAN, without spin–orbit coupling, and then at the Boltzmann equation, whose result our own script scales to the converged plasma energy", "program": "dft", "known_error": "In our tests it gave 0.35 to 1.6 times the measured resistivities of 37 compounds, and typically 0.85 times."}, "notes": ["By Drude's formula, the resistivity is scaled from the plasma energy on the Fermi surface's mesh to the converged one. The mean free path isn't scaled, and its change with the mesh isn't given. With an eighth of the points on the mesh for the Fermi surface, the resistivity comes out within 1%, and the wire's differs by under 1%. The full mesh's density of states is within 3% of the converged one. The phonons' own mesh wasn't refined. At q = (0.5, 0, 0.5) in the reciprocal axes of the cell that is given, where a distortion would double the primitive cell, the phonons are merely interpolated, so an instability there could be missed.", "The remaining notes are on the crystal's structure and ground state.", "r²SCAN can give a metal moments that are too large, or that the real one lacks, and can choose the wrong order."], "caution": "Some of these results are doubtful; see the notes after them.", "structure": {"cell": {"a": 4.003, "c": 9.853}, "sites": [["Y", "2a", 0, 0, 0], ["Co", "4d", 0, 0.5, 0.25], ["Ge", "4e", 0, 0, 0.3694]], "relaxed_in": "r²SCAN", "starting_structure": "a calculated one from the Materials Project"}, "values": {"resistivity_300K_microohm_cm": null}, "ground_state": {"method": "r²SCAN", "program": "dft", "energy_above_hull_meV_per_atom": 0, "magnetic_order": "antiferromagnetic"}, "notes_on_the_results": {"notes": ["No value is given. The ground state has moments, which a run in PBEsol didn't keep, and this calculation is of the crystal without them.", "The run's numbers follow all the same. They may be far off.", "The DFT code relaxed the crystal again in r²SCAN, where its volume is 1.7% smaller and its cell's proportions change by 4%. Linear response gave its harmonic phonons and their coupling to the electrons, on a mesh that stands for a supercell 11 Å wide. The electrons' smearing of 0.4 eV, with which the phonons were calculated, can hide a weak charge-density wave. For the sums over the Fermi surface, the phonons and their coupling were interpolated onto a much denser mesh.", "By the Boltzmann equation, phonons give a perfect crystal 15.2 μΩ cm at 300 K, as the inverse of its mean conductivity. It is 22.5 in the plane of a and b, and 9.17 along c.", "Carriers, in r²SCAN: a plasma energy of 3.93 eV, 0.46 states per eV per atom at the Fermi level, and a root mean square speed of 0.44 × 10⁶ m/s. The plasma energy is a root mean square over directions. It is 3.17 in the plane of a and b, and 5.13 along c.", "Scattering: λ = 0.18, and λ_tr = 0.21 with each collision counted by how much it turns the current. Half of λ_tr comes from phonons under 18.3 meV. The lifetime, by Drude's formula, is 20.9 fs.", "In μΩ cm, the resistivity is 1207 λ_tr over the square of the plasma energy in eV, times 0.95 for how fully 300 K excites the phonons, and times 0.99 for the rest: the current favours the states that scatter least, and the bands change within kT of the Fermi level. With only the temperature and the phonons' excitation changed, as in Ziman's formula, it rises by 0.370% per K at 300 K, and falls to 2.13 μΩ cm at 77 K, where that formula errs high. Half of the resistivity at 77 K comes from phonons under 15.0 meV.", "The mean free path, weighted by the current, is 10.8 nm. A square wire 8 nm wide along c, the best of three directions at right angles, would have 18.1 μΩ cm, if its walls scatter every electron diffusely. Wires in other directions may differ: in our two tests on cubic metals, they gave up to 7% more in NiAl, and about twice as much in ReO₃.", "The remaining notes are on the crystal's structure and ground state.", "In its magnetic order, a distortion strains the crystal by up to 1.1%, which is averaged out in the structure that is given."]}, "run_times": {"this_property": ["r²SCAN single point, 2 runs (5 atoms): 6 s (128 k-points) and 9 s (1,125 k-points) on 4 vCPUs (AMD EPYC).", "r²SCAN relaxation (5 atoms, 512 k-points, 6 steps): 13 s on 4 vCPUs (AMD EPYC).", "r²SCAN DFPT electron–phonon coupling with its ground state, Boltzmann resistivity and Eliashberg equations (5 atoms, 432 k-points, 16-point q-mesh, 8,192-point fine k- and q-mesh): 39 min on 16 vCPUs (AMD EPYC).", "Together these used 11 vCPU-hours."]}}